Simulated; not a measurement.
{"formula": "La3FeInS7", "space_group": "P6_3", "property": "spontaneous polarisation and its reversal", "method": {"name": "r²SCAN, by the Berry phase along a path from a relaxed non-polar structure, at 0 K", "program": "The DFT code, with our own scripts for that structure, the path, the branch and the barrier", "known_error": "The error of these figures isn't known, since our tests against measurement counted no such run."}, "notes": ["Of six far references that were found, DFT was given only the two that a learned potential, PET-OMat, chose after relaxing each itself. No value here is the potential's.", "References were sought only in the crystal's primitive cell. An antipolar order that needs a larger cell wasn't tried, and could lie far lower, even below the crystal.", "The search can miss a real ferroelectric, as in our tests it did NaNO₂, which reverses by turning its groups.", "The remaining notes are on the crystal's structure and ground state.", "r²SCAN can choose the wrong magnetic order, or give one to a crystal that really has none."], "caution": "Some of these results are doubtful; see the notes after them.", "structure": {"cell": {"a": 10.179, "c": 6.337}, "sites": [["La", "6c", 0.1497, 0.3737, 0], ["Fe", "2a", 0, 0, 0.3109], ["In", "2b", "1/3", "2/3", 0.4275], ["S", "2b", "1/3", "2/3", 0.8067], ["S", "6c", 0.0829, 0.5683, 0.2613], ["S", "6c", 0.0939, 0.2268, 0.5722]], "relaxed_in": "r²SCAN", "starting_structure": "a measured one from the Crystallography Open Database"}, "values": {"spontaneous_polarisation_μC_per_cm2": null, "switching_barrier_upper_bound_meV_per_atom": null, "polar_well_depth_upper_bound_meV_per_atom": null, "ideal_switching_field_upper_bound_MV_per_cm": null}, "ground_state": {"method": "r²SCAN", "program": "dft", "energy_above_hull_meV_per_atom": 13, "magnetic_order": "antiferromagnetic", "kind_of_order_is_decided_in_this_method": false}, "notes_on_the_results": {"notes": ["This run failed a check, so its figures are only in these notes, as calculated, and aren't given as values. The route that was found is so long and so high that it says little of the crystal's own polarisation.", "The polarisation came out as 28.0 μC/cm², along −c. The polarisation is the change from the reference, a non-polar structure halfway to the reversed crystal, on the one branch that the Berry phase follows over 10 points of a path from there to the crystal, which are interpolated and not relaxed. It is the charge that this route carries, and one that moves other atoms, or turns whole molecules, can give another size or the opposite sign.", "Relaxed with its symmetry held, the reference has space group P-1, and came out 142 meV per atom above the crystal.", "With its own axes and origin, it has a = 6.668 Å, b = 9.715 Å, c = 9.715 Å, alpha = 116.16°, beta = 93.69° and gamma = 90.38°, with La at 2i (0.1783, 0.8056, 0.2136), La at 2i (0.2896, 0.8199, 0.638), La at 2i (0.3007, 0.3897, 0.1601), Fe at 1a (0, 0, 0), Fe at 1d (0.5, 0, 0), In at 2i (0.2628, 0.2527, 0.5609), S at 1b (0, 0, 0.5), S at 1c (0, 0.5, 0), S at 1f (0.5, 0, 0.5), S at 1h (0.5, 0.5, 0.5), S at 2i (0.0555, 0.6121, 0.3851), S at 2i (0.205, 0.1072, 0.89), S at 2i (0.2589, 0.1342, 0.2549), S at 2i (0.295, 0.7772, 0.9121) and S at 2i (0.4626, 0.3614, 0.812).", "From the reference to the crystal, the crystal's sites move along the polarisation by La +0.28, Fe −0.11, In +0.74, S1 −0.02, S2 +0.19 and S3 −0.18 Å, measured from the mean of the S atoms. The largest shift in any direction is 1.50 Å, of In.", "Barrier to reversal: 142 meV per atom, since the reference is the top of the path. Another route could be easier.", "Ideal switching field: 110 MV/cm, from the path's steepest slope of the energy against the polarisation, with the whole crystal turning over at once. That is 3.2 times the path's mean slope, against 1.5 in a simple double well. Much of it may therefore arise because the points between the ends aren't relaxed. Real crystals switch at far lower fields, by moving the walls between domains, if they don't break down first.", "The path has a gap at every point that was calculated, and the reference's is 0.63 eV.", "Another reference, in space group P-1, lies 142 meV per atom above the crystal. Its unrelaxed path's barrier is 142 meV per atom. It gives the same polarisation.", "The search found only far references, which take a large shear, or a shift of over 1.2 Å for some atom or 0.56 Å as a root mean square. A real crystal may well not switch by so long a route.", "The remaining notes are on the crystal's structure and ground state.", "The magnetic order is undecided, since the states that were compared may fill their orbitals differently.", "A distortion to a lower symmetry strains the crystal by up to 0.6% and shifts atoms by up to 0.04 Å, which is averaged out in the structure that is given.", "Without a U, the gap in r²SCAN of a compound with moments on an open d shell can be several times too narrow."]}, "run_times": {"this_property": ["The learned potential PET-OMat, screening of polarisation-switching paths (24 atoms, 6 paths): 47 s on 4 vCPUs (AMD EPYC).", "r²SCAN relaxation, 4 runs (24 atoms, 45 k-points, spin-polarised): from 30 s (2 steps) to 2.4 min (11 steps) on 16 vCPUs (AMD EPYC), summing to 5.2 min.", "r²SCAN single point, 2 runs (24 atoms, 80 k-points, spin-polarised): 51 to 63 s each on 16 vCPUs (AMD EPYC).", "r²SCAN single point with band energies, 4 runs (24 atoms, 80 k-points, spin-polarised): from 67 s (bands at 29 k-points) to 1.7 min (bands at 149 k-points) on 16 vCPUs (AMD EPYC), summing to 5.6 min.", "r²SCAN single point with Berry-phase polarisation, 19 runs (24 atoms, 36 k-points, spin-polarised): 27 s to 1.9 min each on 16 vCPUs (AMD EPYC), summing to 15 min.", "Together these used 7.4 vCPU-hours."]}}